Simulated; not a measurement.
{"formula": "Sr2OsO5(OH)", "space_group": "P1", "property": "magnetic ordering temperature, exchange couplings and magnons", "method": {"name": "r²SCAN fit to collinear orders' energies, with a classical Monte Carlo", "program": "The DFT code and UppASD 6.0.2", "known_error": "On insulators in our tests, it came within a quarter of the measured ordering temperature for 8 of 17, and was mostly too high."}, "notes": ["The couplings are from the energies of collinear orders, with the relaxed crystal held. 20 runs were made, in cells of up to 40 atoms. The k-meshes have 40 to 80 points.", "The magnons are from linear spin-wave theory without anisotropy.", "The Curie–Weiss temperature is much rougher than an ordering temperature, and can have the wrong sign where couplings compete.", "A coupling's neighbours are the number of such pairs that an atom of its first site has, on average.", "With the same couplings, quantum spins S would have mean-field and Curie–Weiss temperatures (S + 1)/S times as large as these classical ones.", "The values leave out spin–orbit coupling.", "The remaining notes are on the crystal's structure and ground state.", "The magnetic orders were compared without spin–orbit coupling, which is strong on Os, and can change which is lowest.", "r²SCAN can choose the wrong magnetic order, or give one to a crystal that really has none."], "caution": "The crystal's structure or ground state is in some doubt; see the notes after the results.", "structure": {"cell": {"a": 5.177, "b": 5.652, "c": 5.976, "alpha": 95.21, "beta": 116.13, "gamma": 115.63}, "sites": [["Sr", "1a", 0, 0, 0], ["Sr", "1a", 0.0096, 0.5623, 0.4792], ["Os", "1a", 0.5145, 0.2772, 0.7435], ["O", "1a", 0.0338, 0.5642, 0.0799], ["O", "1a", 0.0856, 0.0508, 0.4569], ["O", "1a", 0.451, 0.9866, 0.8947], ["O", "1a", 0.4656, 0.4467, 0.981], ["O", "1a", 0.5736, 0.5652, 0.5981], ["O", "1a", 0.7354, 0.181, 0.6321], ["H", "1a", 0.2128, 0.579, 0.0555]], "relaxed_in": "r²SCAN", "starting_structure": "a calculated one from the Alexandria database"}, "values": {"neel_temperature_K": 16, "mean_field_temperature_K": 26, "curie_weiss_temperature_K": -32, "model_keeps_the_order": true, "magnon_bandwidth_meV": 15, "fastest_magnon_speed_km_per_s": 11, "slowest_magnon_speed_km_per_s": 2.0, "mean_spins_with_what_they_induce_μB": {"Os": 1.0}, "chief_couplings": [{"pair": "Os–Os", "distance_Å": 5.65, "neighbours": 2, "spins": "parallel", "J_meV": -0.3}, {"pair": "Os–Os", "distance_Å": 5.78, "neighbours": 2, "spins": "opposed", "J_meV": -0.95}, {"pair": "Os–Os", "distance_Å": 5.94, "neighbours": 2, "spins": "opposed", "J_meV": -2.02}, {"pair": "Os–Os", "distance_Å": 5.98, "neighbours": 2, "spins": "opposed", "J_meV": -0.77}, {"pair": "Os–Os", "distance_Å": 5.98, "neighbours": 2, "spins": "parallel", "J_meV": -0.03}, {"pair": "Os–Os", "distance_Å": 7.84, "neighbours": 2, "spins": "parallel", "J_meV": -0.02}]}, "ground_state": {"method": "r²SCAN", "program": "dft", "energy_above_hull_meV_per_atom": 0, "magnetic_order": "antiferromagnetic"}, "notes_on_the_results": {"notes": ["They are fitted to E = −Σ J e·e over pairs of unit vectors, so a positive J favours parallel spins. There are 7 couplings, out to 7.8 Å, which take in those of longer bonds. Of the couplings, 1 is too small to tell from none, and taken as none. The fit misses the energies by 0.02 meV per spin, where those energies span 7.5 meV per spin.", "All of one atom's couplings add up to: Os +6.79 meV. In such a sum each counts as positive where it favours this order. In the model, parallel spins lie 7.5 meV per spin above this order, with the structure held.", "In the model this order is stable against every small turn, so no spiral, canting or other order lies lower.", "The remaining notes are on the crystal's structure and ground state.", "Without a U, the gap in r²SCAN of a compound with moments on an open d shell can be several times too narrow."]}, "run_times": {"this_property": ["r²SCAN single point, 20 runs (spin-polarised): from 10 s (20 atoms, 75 k-points) to 78 s (40 atoms, 40 k-points) on 16 vCPUs, summing to 9.9 min.", "UppASD, classical Heisenberg Monte Carlo temperature scan with the model's ground state and spin waves (2 spins and 12 couplings per cell, supercells of some thousands of spins): 23 s on 16 vCPUs (AMD EPYC).", "Together these used 2.7 vCPU-hours."]}}